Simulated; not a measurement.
{"formula": "LaMg5Pd2", "space_group": "Immm", "property": "relaxed structure and formation energy", "method": {"name": "r²SCAN", "program": "dft", "known_error": "On alloys and other crystals with few anions or none in our tests, it missed measured formation enthalpies by 0.05 eV per atom and volumes by 1.5% on average. Its competing phases and elements may have used any of our builds. Put on one zero, their energies agreed within 0.13 meV per atom in nine of ten, but about one magnetic run in fifty ended in another state."}, "notes": ["A learned potential took the relaxation's first steps, and DFT finished it. No distortion of lower symmetry was looked for, except any that an order of spins or orbitals brings, so the crystal may be unstable against one.", "The hull is built from a list of measured and predicted phases of these elements, in the same method. Most of those were relaxed by a learned potential and then loosely by DFT, which in a few left the potential's cell as it was.", "In our tests the cohesive energies of 22 transition metals missed by 0.4 eV per atom on average, and a compound carries its elements' errors in proportion.", "The states at the Fermi level are averaged over about 0.1 eV.", "A label such as Mg1 counts that element's sites, in the structure's order.", "The formation energy is relative to double hcp La, hcp Mg and fcc Pd (ferromagnetic in r²SCAN, unlike the real metal; the moments lower that metal by about 10 meV per Pd atom).", "Our list of phases has no other structure of this formula, so none was compared."], "structure": {"cell": {"a": 4.235, "b": 8.287, "c": 10.064}, "sites": [["La", "2a", 0, 0, 0], ["Mg", "2d", 0.5, 0, 0.5], ["Mg", "8l", 0, 0.1838, 0.3383], ["Pd", "4j", 0.5, 0, 0.2338]], "relaxed_in": "r²SCAN", "before_relaxation": {"source": "a calculated one from the Alexandria database", "space_group": "Immm", "cell": {"a": 4.202, "b": 8.359, "c": 10.157}, "sites": [["La", "2a", 0, 0, 0], ["Mg", "2d", 0.5, 0, 0.5], ["Mg", "8l", 0, 0.1847, 0.3398], ["Pd", "4j", 0.5, 0, 0.2323]]}}, "values": {"formation_energy_eV_per_atom": -0.457, "energy_above_hull_meV_per_atom": 23, "cohesive_energy_eV_per_atom": 3.04, "band_gap_eV": 0.0, "states_at_fermi_level_per_eV_per_atom": 0.57, "unenhanced_sommerfeld_coefficient_mJ_per_K2_per_mol_of_atoms": 1.34, "density_g_per_cm3": 4.45, "volume_Å3_per_atom": 22.08, "magnetic_order": "none", "dimensions_of_bonding": 3, "is_polar": false, "nearest_neighbours_Å": {"Mg–Pd": 2.68, "La–Pd": 3.17}, "neighbours": {"La": "4 Pd at 3.17 Å and 12 Mg (4 at 3.73 and 8 at 3.74 Å)", "Mg1": "2 Pd at 2.68 Å (180° apart) and 8 Mg at 3.07 Å", "Mg2": "3 Pd (1 at 2.72 and 2 at 2.81 Å), 6 Mg at 2.97 to 3.26 Å and 3 La (1 at 3.73 and 2 at 3.74 Å)", "Pd": "7 Mg (1 at 2.68, 2 at 2.72 and 4 at 2.81 Å) and 2 La at 3.17 Å"}, "lowest_mixture_of_other_formulas": [{"formula": "LaMg2Pd", "space_group": "Cmcm", "share_of_atoms": 0.5, "formation_energy_eV_per_atom": -0.54, "structure_is_from": "the Materials Project"}, {"formula": "Mg5Pd2", "space_group": "P6_3/mmc", "share_of_atoms": 0.257, "formation_energy_eV_per_atom": -0.468, "structure_is_from": "the Materials Project"}, {"formula": "Mg26Pd7", "space_group": "Fm-3", "share_of_atoms": 0.243, "formation_energy_eV_per_atom": -0.366, "structure_is_by_analogy": true}], "energy_above_that_mixture_meV_per_atom": 23}, "notes_on_the_results": {"notes": ["The relaxed crystal is itself among the listed phases, one from Alexandria.", "No lower state came from starting with parallel spins."]}, "run_times": {"relaxation_and_ground_state": ["The learned potential PET-MAD, first guess at the structure, which DFT may not use (8 atoms): 13 s on 4 vCPUs (AMD EPYC).", "r²SCAN single point, 5 runs (8 atoms): from 8 s (192 k-points, light settings) to 18 s (540 k-points) on 4 vCPUs (AMD EPYC), summing to 64 s.", "r²SCAN relaxation, 2 runs (8 atoms): 11 s (288 k-points, 5 steps) and 13 s (540 k-points, 4 steps) on 16 vCPUs (AMD EPYC).", "r²SCAN single point with band energies (8 atoms, 288 k-points, bands at 210 k-points): 13 s on 16 vCPUs (AMD EPYC).", "Together these used 15 vCPU-minutes."]}}